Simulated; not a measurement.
{"formula": "Cs2RbFe(CN)6", "space_group": "P2_1/c", "property": "a calculation that gave no result", "of": {"calculation": "the phonons' Boltzmann equation", "settings": {"functional": "r2SCAN", "temperature": 300, "grain": 100}}, "method": {"name": "the phonons' Boltzmann equation, for the crystal as relaxed in r²SCAN", "program": "dft"}, "notes": ["The remaining notes are on the crystal's structure and ground state.", "r²SCAN can choose the wrong magnetic order, or give one to a crystal that really has none."], "caution": "Some of these results are doubtful; see the notes after them.", "structure": {"cell": {"a": 7.829, "b": 8.257, "c": 13.516, "beta": 123.98}, "sites": [["Cs", "4e", 0.2185, 0.0758, 0.743], ["Rb", "2a", 0, 0, 0], ["Fe", "2d", 0.5, 0, 0.5], ["C", "4e", 0.2646, 0.1184, 0.4688], ["C", "4e", 0.3322, 0.6915, 0.9496], ["C", "4e", 0.4227, 0.0269, 0.3395], ["N", "4e", 0.1183, 0.1884, 0.4473], ["N", "4e", 0.228, 0.6937, 0.4187], ["N", "4e", 0.377, 0.0479, 0.2423]], "relaxed_in": "r²SCAN", "starting_structure": "a calculated one from the Materials Project"}, "ground_state": {"method": "r²SCAN", "program": "dft", "energy_above_hull_meV_per_atom": 94, "magnetic_order": "ferromagnetic", "kind_of_order_is_decided_in_this_method": false}, "notes_on_the_results": {"notes": ["The conductivity isn't settled, since the fitted force constants miss the harmonic forces by 6.1%, where the limit is 5%. That is a failure of the fit, which in a magnet or a metal can come of the electrons changing their state as the atoms move.", "The remaining notes are on the crystal's structure and ground state.", "The magnetic order is undecided, since the lowest states are too close to rank with confidence. The spins lie 7.8 Å or more apart and hardly couple, so they would be paramagnetic at all but the lowest temperatures.", "The gap depends on the order: in r²SCAN and on the same k-points, another state, with opposed spins and no net moment, has a gap that is 0.05 eV wider.", "Without a U, the gap in r²SCAN of a compound with moments on an open d shell can be several times too narrow."]}, "run_times": {"this_calculation": ["Drawing of randomly displaced supercells: 4 s on 4 vCPUs (AMD EPYC).", "r²SCAN single point, 74 runs (spin-polarised): from 52 s (96 atoms, 4 k-points) to 8.4 min (160 atoms, 2×2×2 k-mesh) on 16 vCPUs (AMD EPYC), summing to 2.8 h.", "PBEsol+U single point, 3 runs (32 atoms, spin-polarised): from 12 s (18 k-points) to 29 s (60 k-points) on 16 vCPUs (AMD EPYC), summing to 53 s.", "PBEsol+U search for the lowest filling of the orbitals (32 atoms, 4 k-points, spin-polarised, light settings): 2.5 min on 4 vCPUs (AMD EPYC).", "PBEsol+U relaxation (32 atoms, 18 k-points, spin-polarised, 6 steps): 26 s on 16 vCPUs (AMD EPYC).", "PBEsol+U single point with band energies, 2 runs (32 atoms, 60 k-points, spin-polarised): 41 s (bands at 19 k-points) and 49 s (bands at 59 k-points) on 16 vCPUs (AMD EPYC).", "PBEsol+U DFPT permittivity and Born charges with their ground state (32 atoms, 24 k-points, further k-points of its own for the field's response, spin-polarised): 4.1 min on 16 vCPUs (AMD EPYC).", "phono3py, harmonic phonons, after a fit of force constants to given forces (32 atoms, 147 q-points): 7.3 min on 16 vCPUs (AMD EPYC).", "Together these used 49 vCPU-hours."]}}